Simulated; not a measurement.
{"series": "Ions by the loss of Ph from AlPhX, in the gas", "what_changes": "the ligand X", "about": "These values are gathered from the members' own records, and the series may have further members that aren't given here. A pair of members is compared in the methods that have both. The methods disagree on it if two put it in opposite orders, each by more than any stated margin, and it's otherwise too close to tell if one is within that margin. Signs are counted likewise. A percentage is null where the mean size is within the margin. Agreement between methods doesn't show that they're right.", "quantities": [{"quantity": "the threshold at 0 K of dissociative attachment, with the electron on what is lost, in eV", "methods_and_checks": ["A threshold is the least energy that an electron has to bring for the parts at rest, with no barrier or resonance calculated, and a negative one means that the step gives out energy. Single points in PySCF, in a triple-zeta basis with diffuse functions (quadruple zeta for CCSD(T)), on ωB97X-D3(BJ) structures, with a shared spin–orbit shift and, unless the value is vertical, zero-point energy. A member may never have been made. Each ion has the lowest form that any start reached. Other isomers weren't searched for, and may lie lower. Thresholds of attachment aren't checked against measurements."], "members": [{"member": "e⁻ + AlHPh → AlH + Ph⁻ (X = H)", "ωB97M-V": 1.15, "PBE0-D3(BJ)": 1.57, "r²SCAN-D4": 1.66, "B2GP-PLYP-D3(BJ)": 1.45, "CCSD(T)": 1.29}, {"member": "e⁻ + AlMePh → AlMe + Ph⁻ (X = Me)", "ωB97M-V": 1.08, "PBE0-D3(BJ)": 1.48, "r²SCAN-D4": 1.56, "B2GP-PLYP-D3(BJ)": 1.36, "CCSD(T)": 1.2}, {"member": "e⁻ + AlPhCl → AlCl + Ph⁻ (X = Cl)", "ωB97M-V": 0.62, "PBE0-D3(BJ)": 1.06, "r²SCAN-D4": 1.14, "B2GP-PLYP-D3(BJ)": 0.93, "CCSD(T)": 0.78}], "agreement": {"margin": 0.05, "all methods": {"on_each_member's_sign": {"agree": 3, "disagree": 0}, "on_each_pair's_order": {"agree": 3, "disagree": 0}}, "PBE0-D3(BJ) against ωB97M-V": {"on_each_member's_sign": {"agree": 3, "disagree": 0}, "on_each_pair's_order": {"agree": 3, "disagree": 0}, "mean_difference": 0.42, "mean_absolute_difference_as_percent_of_the_mean_size": 44.2, "mean_absolute_difference_in_changes_between_members_as_percent_of_their_mean_size": 7.5}, "r²SCAN-D4 against ωB97M-V": {"on_each_member's_sign": {"agree": 3, "disagree": 0}, "on_each_pair's_order": {"agree": 3, "disagree": 0}, "mean_difference": 0.503, "mean_absolute_difference_as_percent_of_the_mean_size": 53.0, "mean_absolute_difference_in_changes_between_members_as_percent_of_their_mean_size": 7.5}, "B2GP-PLYP-D3(BJ) against ωB97M-V": {"on_each_member's_sign": {"agree": 3, "disagree": 0}, "on_each_pair's_order": {"agree": 3, "disagree": 0}, "mean_difference": 0.297, "mean_absolute_difference_as_percent_of_the_mean_size": 31.2, "mean_absolute_difference_in_changes_between_members_as_percent_of_their_mean_size": 5.7}, "CCSD(T) against ωB97M-V": {"on_each_member's_sign": {"agree": 3, "disagree": 0}, "on_each_pair's_order": {"agree": 3, "disagree": 0}, "mean_difference": 0.14, "mean_absolute_difference_as_percent_of_the_mean_size": 14.7, "mean_absolute_difference_in_changes_between_members_as_percent_of_their_mean_size": 7.5}}}, {"quantity": "the threshold at 0 K of dissociative ionisation, in eV", "methods_and_checks": ["A threshold is the least energy that an electron has to bring for the parts at rest, with no barrier or resonance calculated, and a negative one means that the step gives out energy. Single points in PySCF, in a triple-zeta basis with diffuse functions (quadruple zeta for CCSD(T)), on ωB97X-D3(BJ) structures, with a shared spin–orbit shift and, unless the value is vertical, zero-point energy. A member may never have been made. Each ion has the lowest form that any start reached. Other isomers weren't searched for, and may lie lower. The check that follows covers only the members that are marked as within it. On 16 measured thresholds of dissociative ionisation (of halomethanes, three hydrides and three carbonyls), ωB97M-V is off by a mean of 0.25 eV (2.1%), which passes the limit of 3% that was set beforehand, as do its trends."], "members": [{"member": "e⁻ + AlHPh → AlH⁺ + Ph + 2 e⁻ (X = H)", "ωB97M-V": 10.47, "PBE0-D3(BJ)": 10.61, "r²SCAN-D4": 10.53, "B2GP-PLYP-D3(BJ)": 10.62, "CCSD(T)": 10.69}, {"member": "e⁻ + AlMePh → AlMe⁺ + Ph + 2 e⁻ (X = Me)", "ωB97M-V": 9.94, "PBE0-D3(BJ)": 10.04, "r²SCAN-D4": 9.97, "B2GP-PLYP-D3(BJ)": 10.09, "CCSD(T)": 10.17}, {"member": "e⁻ + AlPhCl → AlCl⁺ + Ph + 2 e⁻ (X = Cl)", "ωB97M-V": 11.03, "PBE0-D3(BJ)": 11.11, "r²SCAN-D4": 10.97, "B2GP-PLYP-D3(BJ)": 11.12, "CCSD(T)": 11.15}], "agreement": {"margin": 0.05, "all methods": {"on_each_member's_sign": {"agree": 3, "disagree": 0}, "on_each_pair's_order": {"agree": 3, "disagree": 0}}, "PBE0-D3(BJ) against ωB97M-V": {"on_each_member's_sign": {"agree": 3, "disagree": 0}, "on_each_pair's_order": {"agree": 3, "disagree": 0}, "mean_difference": 0.107, "mean_absolute_difference_as_percent_of_the_mean_size": 1.0, "mean_absolute_difference_in_changes_between_members_as_percent_of_their_mean_size": 5.5}, "r²SCAN-D4 against ωB97M-V": {"on_each_member's_sign": {"agree": 3, "disagree": 0}, "on_each_pair's_order": {"agree": 3, "disagree": 0}, "mean_difference": 0.01, "mean_absolute_difference_as_percent_of_the_mean_size": 0.5, "mean_absolute_difference_in_changes_between_members_as_percent_of_their_mean_size": 11.0}, "B2GP-PLYP-D3(BJ) against ωB97M-V": {"on_each_member's_sign": {"agree": 3, "disagree": 0}, "on_each_pair's_order": {"agree": 3, "disagree": 0}, "mean_difference": 0.13, "mean_absolute_difference_as_percent_of_the_mean_size": 1.2, "mean_absolute_difference_in_changes_between_members_as_percent_of_their_mean_size": 5.5}, "CCSD(T) against ωB97M-V": {"on_each_member's_sign": {"agree": 3, "disagree": 0}, "on_each_pair's_order": {"agree": 3, "disagree": 0}, "mean_difference": 0.19, "mean_absolute_difference_as_percent_of_the_mean_size": 1.8, "mean_absolute_difference_in_changes_between_members_as_percent_of_their_mean_size": 10.1}}}, {"quantity": "the threshold at 0 K of dissociative attachment, with the electron on what remains, in eV", "methods_and_checks": ["A threshold is the least energy that an electron has to bring for the parts at rest, with no barrier or resonance calculated, and a negative one means that the step gives out energy. Single points in PySCF, in a triple-zeta basis with diffuse functions (quadruple zeta for CCSD(T)), on ωB97X-D3(BJ) structures, with a shared spin–orbit shift and, unless the value is vertical, zero-point energy. A member may never have been made. Each ion has the lowest form that any start reached. Other isomers weren't searched for, and may lie lower. Thresholds of attachment aren't checked against measurements."], "members": [{"member": "e⁻ + AlHPh → AlH⁻ + Ph (X = H)", "ωB97M-V": 2.22, "PBE0-D3(BJ)": 2.16, "r²SCAN-D4": 2.09, "B2GP-PLYP-D3(BJ)": 2.39, "CCSD(T)": 2.2}, {"member": "e⁻ + AlPhCl → AlCl⁻ + Ph (X = Cl)", "ωB97M-V": 1.73, "PBE0-D3(BJ)": 1.7, "r²SCAN-D4": 1.67, "B2GP-PLYP-D3(BJ)": 1.9, "CCSD(T)": 1.76}], "agreement": {"margin": 0.05, "all methods": {"on_each_member's_sign": {"agree": 2, "disagree": 0}, "on_each_pair's_order": {"agree": 1, "disagree": 0}}, "PBE0-D3(BJ) against ωB97M-V": {"on_each_member's_sign": {"agree": 2, "disagree": 0}, "on_each_pair's_order": {"agree": 1, "disagree": 0}, "mean_difference": -0.045, "mean_absolute_difference_as_percent_of_the_mean_size": 2.3, "mean_absolute_difference_in_changes_between_members_as_percent_of_their_mean_size": 6.1}, "r²SCAN-D4 against ωB97M-V": {"on_each_member's_sign": {"agree": 2, "disagree": 0}, "on_each_pair's_order": {"agree": 1, "disagree": 0}, "mean_difference": -0.095, "mean_absolute_difference_as_percent_of_the_mean_size": 4.8, "mean_absolute_difference_in_changes_between_members_as_percent_of_their_mean_size": 14.3}, "B2GP-PLYP-D3(BJ) against ωB97M-V": {"on_each_member's_sign": {"agree": 2, "disagree": 0}, "on_each_pair's_order": {"agree": 1, "disagree": 0}, "mean_difference": 0.17, "mean_absolute_difference_as_percent_of_the_mean_size": 8.6, "mean_absolute_difference_in_changes_between_members_as_percent_of_their_mean_size": 0.0}, "CCSD(T) against ωB97M-V": {"on_each_member's_sign": {"agree": 2, "disagree": 0}, "on_each_pair's_order": {"agree": 1, "disagree": 0}, "mean_difference": 0.005, "mean_absolute_difference_as_percent_of_the_mean_size": 1.3, "mean_absolute_difference_in_changes_between_members_as_percent_of_their_mean_size": 10.2}}}]}